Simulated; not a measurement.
{"formula": "YAg2ScO4", "space_group": "P-3m1", "property": "phonon spectrum", "method": {"name": "harmonic phonons by finite displacements in r²SCAN", "program": "The DFT code for the forces and phonopy 4.13 for the interpolation, with our own scripts for the force constants and sums", "known_error": "In our tests of r²SCAN on insulators without moments, the highest optical frequency at Γ, without any longitudinal shift, was typically 1.3% from the measured one (91 crystals) and the entropy at 298 K 1.2% (62), with nine in ten within about 6 and 4%, but one soft polar mode was 30% too low."}, "notes": ["The force constants are from frozen waves at 8 distinct wavevectors, on a superlattice that is at least 13 Å across.", "The LO–TO splitting is from Born charges and ε∞ found by perturbation theory with r²SCAN.", "The optical frequencies at Γ are without the shift of the longitudinal modes.", "The sums over the modes are given whether or not the crystal survives to each temperature, and leave out anharmonicity and thermal expansion.", "An instability between the calculated wavevectors could be missed, as could a weak one to a uniform strain.", "The Debye temperature is that of a Debye spectrum with the same mean frequency, and can lie far from the usual one, which rests on the sound waves.", "The dispersion's lines are in the reciprocal axes of the conventional cell, and run from Γ up to the wave that doubles the primitive cell. A point with * is interpolated, which is least sure for the lowest branches, and can make a real mode imaginary. At ζ = 0 the longitudinal modes have their shift for that direction.", "The remaining notes are on the crystal's structure and ground state.", "r²SCAN puts Cu's and Ag's filled d levels too high, so such a compound's gap is typically 0.8 to 1.5 eV too narrow, and can close."], "values": {"has_imaginary_modes": false, "highest_frequency_cm-1": 665, "optical_frequencies_at_gamma_cm-1": [32, 32, 65, 65, 91, 91, 170, 198, 273, 273, 277, 341, 341, 368, 368, 395, 395, 523, 622, 631, 660], "highest_longitudinal_frequency_at_gamma_cm-1": 665, "frequencies_at_zone_boundary_cm-1": {"A": [17, 17, 19, 19, 77, 77, 84, 84, 92, 102, 234, 274, 274, 275, 339, 339, 371, 371, 394, 394, 625, 626, 660, 665], "M": [43, 55, 61, 62, 75, 139, 151, 153, 169, 181, 294, 317, 322, 335, 367, 385, 387, 399, 438, 482, 515, 547, 554, 570], "L": [44, 52, 60, 63, 80, 138, 151, 152, 170, 181, 295, 317, 320, 335, 366, 385, 389, 396, 439, 482, 520, 535, 562, 568]}, "dispersion_cm-1": {"(ζ, 0, 0)": {"ζ = 0": [0, 0, 0, 32, 32, 65, 65, 91, 92, 170, 198, 273, 277, 303, 341, 368, 368, 395, 395, 507, 523, 622, 631, 660], "ζ = 1/8*": [21, 40, 54, 62, 64, 72, 104, 108, 137, 177, 191, 267, 277, 346, 357, 365, 372, 390, 392, 505, 526, 588, 613, 649], "ζ = 1/4": [47, 56, 57, 59, 63, 114, 141, 147, 169, 221, 230, 246, 288, 341, 354, 358, 382, 389, 441, 494, 531, 536, 591, 623], "ζ = 3/8*": [47, 56, 60, 63, 71, 141, 145, 149, 171, 197, 285, 294, 303, 346, 360, 362, 384, 388, 452, 484, 516, 542, 564, 591], "ζ = 1/2": [43, 55, 61, 62, 75, 139, 151, 153, 169, 181, 294, 317, 322, 335, 367, 385, 387, 399, 438, 482, 515, 547, 554, 570]}, "(ζ, ζ, 0)": {"ζ = 0": [0, 0, 0, 32, 32, 65, 65, 91, 92, 170, 198, 273, 277, 303, 341, 368, 368, 395, 395, 507, 523, 622, 631, 660], "ζ = 1/6*": [48, 58, 58, 60, 63, 144, 147, 156, 169, 229, 236, 257, 295, 332, 361, 364, 380, 391, 450, 491, 521, 536, 580, 612], "ζ = 1/4": [41, 57, 58, 60, 71, 138, 146, 173, 211, 238, 286, 296, 308, 333, 363, 370, 390, 398, 465, 487, 509, 541, 543, 573], "ζ = 1/3*": [32, 57, 57, 57, 68, 145, 145, 152, 268, 268, 288, 298, 298, 345, 345, 368, 400, 400, 481, 503, 509, 509, 549, 549], "ζ = 1/2": [43, 55, 61, 62, 75, 139, 151, 153, 169, 181, 294, 317, 322, 335, 367, 385, 387, 399, 438, 482, 515, 547, 554, 570]}, "(0, 0, ζ)": {"ζ = 0": [0, 0, 0, 32, 32, 65, 65, 91, 91, 170, 198, 273, 273, 284, 341, 341, 368, 368, 395, 395, 622, 630, 660, 665], "ζ = 1/8*": [4, 4, 25, 31, 31, 66, 66, 90, 90, 160, 206, 273, 273, 283, 341, 341, 369, 369, 395, 395, 622, 629, 660, 665], "ζ = 1/4*": [9, 9, 27, 27, 49, 70, 70, 88, 88, 141, 219, 273, 273, 280, 340, 340, 370, 370, 395, 395, 623, 628, 660, 665], "ζ = 3/8*": [14, 14, 23, 23, 73, 74, 74, 86, 86, 120, 230, 274, 274, 276, 339, 339, 371, 371, 394, 394, 624, 627, 660, 665], "ζ = 1/2": [17, 17, 19, 19, 77, 77, 84, 84, 92, 102, 234, 274, 274, 275, 339, 339, 371, 371, 394, 394, 625, 626, 660, 665]}}, "density_of_states": {"bin_width_cm-1": 40, "percent_of_modes": [1, 19, 3, 9, 6, 4, 4, 8, 7, 14, 1, 4, 6, 7, 5, 2, 0]}, "mean_frequency_cm-1": 290, "mean_frequency_by_element_cm-1": {"Ag": 102, "Y": 199, "Sc": 238, "O": 419}, "debye_temperature_of_the_mean_frequency_K": 555, "widest_gap_cm-1": 0, "zero_point_energy_meV_per_atom": 53.8, "vibrational_free_energy_meV_per_atom": {"50 K": 53, "100 K": 50, "200 K": 36, "298 K": 13, "600 K": -95, "1000 K": -295}, "vibrational_entropy_J_per_K_mol_atoms": {"50 K": 3.7, "100 K": 9.0, "200 K": 18.4, "298 K": 25.9, "600 K": 41.6, "1000 K": 53.9}, "isochoric_heat_capacity_J_per_K_mol_atoms": {"50 K": 5.5, "100 K": 10.2, "200 K": 17.1, "298 K": 20.5, "600 K": 23.6, "1000 K": 24.5}, "isochoric_specific_heat_at_298_K_J_per_g_K": 0.397, "mean_on_site_force_constant_N_per_m": {"Ag": 128, "Y": 275, "Sc": 177, "O": 180}, "rms_displacement_along_one_axis_at_298_K_Å": {"Ag": 0.128, "Y": 0.092, "Sc": 0.08, "O": 0.087}, "rms_displacement_along_one_axis_at_0_K_Å": {"Ag": 0.047, "Y": 0.039, "Sc": 0.044, "O": 0.055}, "rms_displacement_by_axis_at_298_K_Å": {"Ag": {"c": 0.076, "perpendicular to c": 0.148}, "Y": {"c": 0.129, "perpendicular to c": 0.065}, "Sc": {"c": 0.09, "perpendicular to c": 0.075}, "O": {"c": 0.081, "perpendicular to c": 0.089}}}, "structure": {"cell": {"a": 3.357, "c": 12.421}, "sites": [["Ag", "2d", "1/3", "2/3", 0.2561], ["Y", "1a", 0, 0, 0], ["Sc", "1b", 0, 0, 0.5], ["O", "2d", "1/3", "2/3", 0.0898], ["O", "2d", "1/3", "2/3", 0.4225]], "relaxed_in": "r²SCAN", "starting_structure": "a calculated one from the Open Quantum Materials Database"}, "ground_state": {"method": "r²SCAN", "program": "dft", "energy_above_hull_meV_per_atom": 41, "magnetic_order": "none"}, "notes_on_the_results": {"notes": ["The zone's boundary is listed only where a wave doubles the cell. The softest mode there has 50% of its kinetic energy on Y, 32% on Ag and 18% on O, and moves the atoms mostly perpendicular to c.", "The spectrum has no gap wider than 6 cm⁻¹."]}, "run_times": {"this_property": ["r²SCAN single point, 11 runs (8 atoms, 256 k-points): 13 to 39 s each on 4 vCPUs (AMD EPYC), summing to 5.6 min.", "r²SCAN single point, 51 runs: from 11 s (16 atoms, 128 k-points) to 47 s (32 atoms, 64 k-points) on 16 vCPUs, summing to 22 min.", "r²SCAN DFPT permittivity and Born charges with their ground state (8 atoms, 98 k-points, further k-points of its own for the field's response): 19 s on 4 vCPUs (AMD EPYC).", "phonopy, phonon spectrum and thermal properties from given force constants (8 atoms): 3 s on 4 vCPUs (AMD EPYC).", "phonopy, phonon density of states from given force constants (8 atoms): 2 s on 4 vCPUs (AMD EPYC).", "phonopy, phonon dispersion from given force constants (8 atoms): 2 s on 4 vCPUs (AMD EPYC).", "Together these used 6.2 vCPU-hours."]}}